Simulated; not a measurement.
{"formula": "Cs2SrZnCl6", "space_group": "Fm-3m", "property": "relaxed structure and formation energy", "method": {"name": "r²SCAN+rVV10", "program": "dft"}, "notes": ["A learned potential took the relaxation's first steps, and DFT finished it. No distortion of lower symmetry was looked for, except any that an order of spins or orbitals brings, so the crystal may be unstable against one.", "The hull is built from a list of measured and predicted phases of these elements, in the same method. Most of those were relaxed by a learned potential and then loosely by DFT, which in a few left the potential's cell as it was.", "The formation energy is relative to bcc Cs, fcc Sr (ferromagnetic in r²SCAN+rVV10, unlike the real metal; the moments lower that metal by about 8 meV per Sr atom), hcp Zn and Cl₂ molecules.", "Our list of phases has no other structure of this formula, so none was compared.", "The gap of a halide in r²SCAN+rVV10 is typically 25 to 35% too narrow, by our tests."], "structure": {"cell": {"a": 10.545}, "sites": [["Cs", "8c", 0.25, 0.25, 0.25], ["Sr", "4a", 0, 0, 0], ["Zn", "4b", 0.5, 0.5, 0.5], ["Cl", "24e", 0.2673, 0, 0]], "relaxed_in": "r²SCAN+rVV10", "before_relaxation": {"source": "a calculated one from the Alexandria database", "space_group": "Fm-3m", "cell": {"a": 10.753}, "sites": [["Cs", "8c", 0.25, 0.25, 0.25], ["Sr", "4a", 0, 0, 0], ["Zn", "4b", 0.5, 0.5, 0.5], ["Cl", "24e", 0.2669, 0, 0]]}}, "values": {"formation_energy_eV_per_atom": -2.266, "energy_above_hull_meV_per_atom": 44, "cohesive_energy_eV_per_atom": 3.57, "band_gap_eV": 5.03, "gap_is_direct": true, "least_direct_gap_eV": 5.03, "density_g_per_cm3": 3.58, "volume_Å3_per_atom": 29.31, "magnetic_order": "none", "dimensions_of_bonding": 3, "is_polar": false, "nearest_neighbours_Å": {"Zn–Cl": 2.45, "Sr–Cl": 2.82, "Cs–Cl": 3.73}, "neighbours": {"Cs": "12 Cl at 3.73 Å [CsCl₁₂ cuboctahedron]", "Sr": "6 Cl at 2.82 Å [SrCl₆ octahedron]", "Zn": "6 Cl at 2.45 Å [ZnCl₆ octahedron]", "Cl": "1 Zn at 2.45 Å, 1 Sr at 2.82 Å and 4 Cs at 3.73 Å"}, "lowest_mixture_of_other_formulas": [{"formula": "Cs2ZnCl4", "space_group": "Pnma", "share_of_atoms": 0.7, "formation_energy_eV_per_atom": -2.043, "structure_is_from": "the Materials Project"}, {"formula": "SrCl2", "space_group": "Pnma", "share_of_atoms": 0.3, "formation_energy_eV_per_atom": -2.932, "structure_is_by_analogy": true}], "energy_above_that_mixture_meV_per_atom": 44}, "notes_on_the_results": {"notes": ["Through its 6 Cl, Sr shares corners with 6 Zn. Through its 6 Cl, Zn shares corners with 6 Sr. That count leaves out Cs.", "The SrCl₂ in the mixture lies 9 meV per atom below a measured form, which is in space group Fm-3m (COD 1541509).", "No moments survive from a start with parallel spins.", "The band gap is direct, at Γ."], "on_the_method": {"known_error": "On compounds with a large volume per atom in our tests, it missed measured formation enthalpies by 0.06 eV per atom and volumes by 1.7% on average. Its competing phases and elements may have used any of our builds. Put on one zero, their energies agreed within 0.13 meV per atom in nine of ten, but about one magnetic run in fifty ended in another state."}}, "run_times": {"relaxation_and_ground_state": ["The learned potential PET-MAD, first guess at the structure, which DFT may not use (10 atoms): 18 s on 4 vCPUs (AMD EPYC).", "r²SCAN+rVV10 single point, 2 runs (10 atoms): 8 s (3×3×3 k-mesh, spin-polarised) and 10 s (5×5×5 k-mesh) on 4 vCPUs (Intel Xeon).", "r²SCAN+rVV10 relaxation (10 atoms, 3×3×3 k-mesh, 5 steps): 13 s on 4 vCPUs (Intel Xeon).", "r²SCAN+rVV10 single point with band energies, 2 runs (10 atoms, 3×3×3 k-mesh): 5 s (bands at 2 k-points) and 9 s (bands at 20 k-points) on 4 vCPUs (Intel Xeon).", "Together these used 4.2 vCPU-minutes."]}}